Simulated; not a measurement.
{"formula": "K2YPuSe4", "space_group": "P2/m", "property": "magnetic ground state among collinear orders", "method": {"name": "r²SCAN+rVV10", "program": "dft", "known_error": "On compounds of Ce, Yb and the actinides in our tests, it told rightly whether a magnet has a net moment or is an antiferromagnet in 29 of 41, and gave moments to 30 of 43 that have no magnetic order."}, "notes": ["The moments are spins alone, and a site's is that within a sphere whose radius is about 0.4 of its atom's shortest bond.", "A label such as Se2 counts that element's sites, in the structure's order.", "A partly filled 5f shell has several states in r²SCAN, and a calculation can end in one that is up to 0.1 eV per atom above the lowest, with another gap and another ranking of the magnetic orders.", "The moments on plutonium are the spins alone, without the orbital moment, which opposes the spin and is usually as large or larger. The real moments on plutonium, and their order, may be quite different, or they may vanish. With five 5f electrons plutonium's real moment is about 1 μB at most, and with six it is zero, so a larger spin here doesn't mean a larger real moment.", "r²SCAN puts the filled 5f levels of plutonium too high and the empty ones too low, so the real gap may be much wider than r²SCAN's."], "caution": "Some of these results are doubtful; see the notes after them.", "structure": {"cell": {"a": 7.37, "b": 4.224, "c": 7.914, "beta": 107.96}, "sites": [["K", "1a", 0, 0, 0], ["K", "1e", 0.5, 0.5, 0], ["Y", "1f", 0, 0.5, 0.5], ["Pu", "1g", 0.5, 0, 0.5], ["Se", "2m", 0.2312, 0, 0.7086], ["Se", "2n", 0.2581, 0.5, 0.2906]], "relaxed_in": "r²SCAN+rVV10", "starting_structure": "a calculated one from the Alexandria database"}, "values": {"magnetic_order": "ferromagnetic", "kind_of_order_is_decided_in_this_method": false, "net_moment_μB_per_formula_unit": 5.0, "magnetisation_T": 0.25, "site_moments_μB": {"Pu": 4.82, "Se2": -0.05}, "list_of_orders": [{"order": "spins opposed in none of the Pu–Pu pairs at 4.22 Å, none at 7.37 Å and all at 7.91 Å", "energy_meV_per_magnetic_atom": 0.0}, {"order": "parallel spins", "energy_meV_per_magnetic_atom": 0}, {"order": "spins opposed in none of the Pu–Pu pairs at 4.22 Å, half at 7.37 Å and half at 7.91 Å", "energy_meV_per_magnetic_atom": 0.0}, {"order": "spins opposed in none of the Pu–Pu pairs at 4.22 Å, half at 7.37 Å and all at 7.91 Å", "energy_meV_per_magnetic_atom": 0.0}, {"order": "spins opposed in all of the Pu–Pu pairs at 4.22 Å, all at 7.37 Å and none at 7.91 Å", "energy_meV_per_magnetic_atom": 10.5}]}, "ground_state": {"method": "r²SCAN+rVV10", "program": "dft", "energy_above_hull_meV_per_atom": null}, "notes_on_the_results": {"notes": ["By their coarse meshes of k-points, the list's energies can be several meV off.", "The magnetic order is undecided, since the lowest states are too close to rank with confidence. One of them has opposed spins and no net moment, and the values are for another.", "This is the lowest state found from 12 collinear starts. The list's distances and energies, per Pu, are from rougher runs with fewer k-points, on the structure relaxed from parallel spins. With the full k-points, and relaxed only where that promised a gain, the best other state lies within 0.1 meV per Pu of it. In the rougher runs, an opposed order at 0.0 meV per Pu has a gap in r²SCAN+rVV10 that is 0.16 eV wider than parallel spins'. The list leaves out further states.", "The gap can differ in other magnetic orders that lie close in energy.", "The f electrons can settle in several states here, and a plain start needn't reach the lowest. So after a first relaxation and search of the magnetic orders, the DFT code searched for it, on coarse settings and with no symmetry imposed. The r²SCAN+rVV10 structure and order were then found again, starting from that search's orbitals. A lower state may still exist, as in a larger cell. The starts and orders that this record tells of are the second search's. Each search of the orbitals was also tried with a negligible U, of 10⁻⁶ eV, which can change where it ends. The crystal isn't compared with competing phases, since their orbitals weren't searched in that way. The ground state wasn't run with spin–orbit coupling."]}}